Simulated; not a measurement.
{"formula": "Ba2NpHfO6", "space_group": "C2/m", "property": "effective masses", "method": {"name": "r²SCAN without spin–orbit coupling or phonons, as the bare bands' conductivity masses, averaged over each edge's carriers at 300 K", "program": "The DFT code and BoltzTraP2 26.3.1"}, "notes": ["A carrier's mass is the harmonic mean over directions.", "The distance to the next band is the least at one k-point, among the states within 0.1 eV of the edge.", "The moments are held in their order, which a real crystal may have lost at 300 K. Another order, even of nearly the same energy, can halve or double a heavy mass.", "Values are capped at 50 mₑ. A heavier mass is only rough, and the interpolation's noise can make it far too light.", "In reality an actinide's 5f bands are much changed by spin–orbit coupling and by correlation, which are left out, so the figures for any edge that is made of them are only a rough guide.", "The remaining notes are on the crystal's structure and ground state.", "A partly filled 5f shell has several states in r²SCAN, and a calculation can end in one that is up to 0.1 eV per atom above the lowest, with another gap and another ranking of the magnetic orders.", "The ground state's moments on neptunium are the spins alone, without the orbital moments that spin–orbit coupling brings. The real moments on neptunium, and their order, may be quite different, or they may vanish.", "r²SCAN puts the filled 5f levels of neptunium too high and the empty ones too low, so the real gap may be much wider than r²SCAN's, as it was by 1.5 to 2 eV in our tests of three dioxides.", "r²SCAN can choose the wrong magnetic order, or give one to a crystal that really has none."], "caution": "Some of these results are doubtful; see the notes after them.", "structure": {"cell": {"a": 10.491, "b": 6.063, "c": 6.098, "beta": 125.4}, "sites": [["Ba", "4i", 0.2494, 0, 0.7461], ["Np", "2a", 0, 0, 0], ["Hf", "2d", 0, 0.5, 0.5], ["O", "4i", 0.2585, 0, 0.2023], ["O", "8j", 0.0297, 0.2576, 0.2889]], "relaxed_in": "r²SCAN", "starting_structure": "a calculated one from the Open Quantum Materials Database"}, "values": {"electron_mass_mₑ": "over 50", "electron_masses_by_direction_mₑ": {"along b": "over 50", "at 20° from the normal to the ab plane": "over 50", "at 20° from a": "over 50"}, "electron_density_of_states_mass_mₑ": 31, "effective_density_of_conduction_states_at_300_K_per_cm3": 4.4e+21, "distance_to_the_next_conduction_band_of_its_spin_eV": 0.21, "hole_mass_mₑ": 13, "hole_masses_by_direction_mₑ": {"along b": 8.7, "along a": 8.7, "normal to the ab plane": "over 50"}, "hole_density_of_states_mass_mₑ": 16, "effective_density_of_valence_states_at_300_K_per_cm3": 1.6e+21, "distance_to_the_next_valence_band_of_its_spin_eV": 0.0}, "ground_state": {"method": "r²SCAN", "program": "dft", "energy_above_hull_meV_per_atom": 14, "magnetic_order": "antiferromagnetic"}, "notes_on_the_results": {"notes": ["Electrons: 600 mₑ along b, 620 at 20° from the normal to the ab plane and 770 at 20° from a, with a harmonic mean of 660. Their density-of-states mass, with all bands and valleys, is 31.1 mₑ. At the edge's own wavevector, the next band of its spin lies 0.21 eV higher. Among the states within 0.1 eV of the edge, that vertical distance is no smaller.", "Holes: 8.65 mₑ along b, 8.66 along a and 420 normal to the ab plane, with a harmonic mean of 12.8. Their density-of-states mass, with all bands and valleys, is 15.8 mₑ. At the edge's own wavevector, the next band of its spin lies 0.14 eV lower. Among the states within 0.1 eV of the edge, that vertical distance falls to zero.", "The gap of these bands, 1.76 eV, is well under HSE06's, 3.74, so their edges may be other states than the real ones, or have other shapes.", "The magnetic cell is twice as large as the crystal's primitive cell. That folds the bands, so the next band can be the same one, brought from another wavevector.", "The remaining notes are on the crystal's structure and ground state.", "The crystal's relaxation began in space group P-1 with 10 atoms in the primitive cell, and ended within 0.03 Å of the higher symmetry of space group C2/m."], "on_the_method": {"known_error": "We have no test on magnets or on bands as narrow as its electrons' and holes', whose masses depend strongly on the functional, and whose real carriers often hop as small polarons."}}, "run_times": {"this_property": ["r²SCAN single point with band energies, 5 runs (20 atoms, 108 k-points, spin-polarised): from 84 s (bands at 1 k-point) to 4.0 min (bands at 320 k-points) on 16 vCPUs (Intel Xeon), summing to 15 min.", "BoltzTraP2, band interpolation and Boltzmann transport (20 atoms, 16 bands, 366 irreducible k-points): 8 s on 4 vCPUs (AMD EPYC).", "Together these used 3.9 vCPU-hours."]}}